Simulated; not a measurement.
{"formula": "BaAgAs", "space_group": "P6_3/mmc", "property": "large polarons", "method": {"name": "r²SCAN+rVV10, by Fröhlich's model and Feynman's solution of it, from the band masses, the Born charges and the vibrations at Γ, with the response to a field in r²SCAN", "program": "dft", "known_error": "In our tests on six simple semiconductors and halides, the electrons' coupling lay within 20% of the value that follows from measurements in five (listed by Devreese, arXiv:cond-mat/0004497) and was half of it in CuCl (whose measured phonon we took from memory), and holes, edges of d or f bands and compounds of Pb, Bi or Po weren't tested."}, "notes": ["Spin–orbit coupling is left out. Where the edge is made of the p, d or f levels of As, it can change a mass severalfold, and the other values change with the mass.", "Masses are in electron masses, at the polar phonons' energy from each band edge, and α is the Fröhlich coupling. The model leaves out short-range forces, which can trap a carrier whatever its α."], "caution": "Some of these results are doubtful; see the notes after them.", "values": {"electron_frohlich_coupling": 0.265, "electron_polaron_binding_meV": 4.7, "electron_polaron_mass_m_e": 0.049, "hole_frohlich_coupling": 0.446, "hole_polaron_binding_meV": 7.9, "hole_polaron_mass_m_e": 0.2, "mean_longitudinal_polar_phonon_meV": 18}, "structure": {"cell": {"a": 4.607, "c": 8.91}, "sites": [["Ba", "2a", 0, 0, 0], ["Ag", "2c", "1/3", "2/3", 0.25], ["As", "2d", "1/3", "2/3", 0.75]], "relaxed_in": "r²SCAN+rVV10", "starting_structure": "a measured one from the Crystallography Open Database"}, "ground_state": {"method": "r²SCAN+rVV10", "program": "dft", "energy_above_hull_meV_per_atom": 0, "magnetic_order": "none"}, "notes_on_the_results": {"notes": ["ε∞ is 12.57 and ε₀ is 22.3, and 1/ε∞ − 1/ε₀, as a mean over directions, is 0.0368. The longitudinal polar modes that screen most lie between 12 and 23 meV.", "Electrons, at Γ: the conductivity mass is 0.047, and α uses ⟨√m⟩² = 0.055. Summed over the polar modes, α is 0.27, and with a mean phonon of 18 meV the length √(ħ/2mω) is 62.9 Å. The polaron is bound by 4.7 meV, and its mass is 0.049. By direction and band, the masses run from about 0.034 to 0.21 or more, so one mass stands for them only roughly. Another valley at M, 0.10 eV further from the gap, is left out.", "Holes, at Γ: the conductivity mass is 0.18, and α uses ⟨√m⟩² = 0.16, over 2 bands. Summed over the polar modes, α is 0.45, and with a mean phonon of 18 meV the length √(ħ/2mω) is 37.0 Å. The polaron is bound by 7.9 meV, and its mass is 0.20. By direction and band, the masses run from about 0.031 to 0.73 or more, so one mass stands for them only roughly.", "With so narrow a calculated gap, ε∞ and a light band's mass can be far off, and the polarons' values with them.", "The remaining notes are on the crystal's structure and ground state.", "In r²SCAN+rVV10, a gap as narrow as this crystal's is often half the real one, or less."]}, "run_times": {"this_property": ["r²SCAN+rVV10 finite-difference Γ-point phonons with their ground state (6 atoms, 320 k-points): 33 s on 16 vCPUs (AMD EPYC).", "r²SCAN DFPT permittivity and Born charges with their ground state (6 atoms, 320 k-points, 320-point k-mesh for the density and further k-points of its own for the field's response): 48 s on 16 vCPUs (AMD EPYC).", "r²SCAN+rVV10 single point with band energies, 4 runs (6 atoms, 196 k-points): from 5 s (bands at 5 k-points) to 12 s (bands at 42 k-points) on 4 vCPUs (AMD EPYC), summing to 33 s.", "Together these used 24 vCPU-minutes."]}}